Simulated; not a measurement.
{"formula": "CaFe2O4", "space_group": "Pnma", "property": "band gap and magnetic moments under pressure", "method": {"name": "r²SCAN+U (U = 2.5 eV on Fe), from cells of slightly less and more volume with the shape and atoms relaxed, at 0 K", "program": "dft", "known_error": "In our tests of r²SCAN on nine mostly stiff crystals without moments, the gap's dE/d ln V was on average 1.0 eV from the measured one and its dE/dP 7 meV per GPa, though a soft crystal's error per GPa can be many times that, and those tests say nothing of a magnet's slopes."}, "notes": ["The remaining notes are on the crystal's structure and ground state.", "In our tests on oxides, the gap in r²SCAN with a U missed measured ones by 0.5 eV on average, and was about as often too wide as too narrow.", "r²SCAN+U can choose the wrong magnetic order, or give one to a crystal that really has none."], "values": {"gap_slope_with_pressure_meV_per_GPa": -8.4, "gap_slope_with_log_volume_eV": 1.49, "least_direct_gap_slope_with_log_volume_eV": 1.42, "log_moment_slope_with_log_volume": 0.08, "hydrostatic_bulk_modulus_GPa": 179}, "measured": ["Measured: bulk modulus 159 GPa (single crystal, single-crystal X-ray diffraction under pressure)."], "structure": {"cell": {"a": 9.228, "b": 3.021, "c": 10.714}, "sites": [["Ca", "4c", 0.2437, 0.25, 0.1545], ["Fe", "4c", 0.0664, 0.25, 0.3877], ["Fe", "4c", 0.082, 0.25, 0.895], ["O", "4c", 0.0822, 0.25, 0.5737], ["O", "4c", 0.2927, 0.25, 0.8367], ["O", "4c", 0.3803, 0.25, 0.5244], ["O", "4c", 0.4759, 0.25, 0.2825]], "relaxed_in": "r²SCAN+U (U = 2.5 eV on Fe)", "starting_structure": "a calculated one from the Materials Project"}, "ground_state": {"method": "r²SCAN+U", "program": "dft", "energy_above_hull_meV_per_atom": 0, "band_gap_eV": 1.89, "magnetic_order": "ferrimagnetic"}, "notes_on_the_results": {"notes": ["With 2% less and more volume (steps of 0.02 in ln V), and the shape and atoms relaxed, in the same magnetic order, the pressure changes by +3.72 and −3.42 GPa, which is a bulk modulus of 179 GPa. Each 1% of volume changes a by 0.39%, b by 0.31% and c by 0.30%.", "The r²SCAN+U gap changes by −31 meV when squeezed and by +29 meV when stretched, so dE/d ln V is 1.49 eV and dE/dP is −8.4 meV per GPa.", "The least direct gap changes by −29 meV when squeezed and by +27 meV when stretched, so its dE/d ln V is 1.42 eV and its dE/dP is −8.0 meV per GPa.", "The integral of the spin density's size, which is 1.35 μB per atom, changes by −0.16% when squeezed and by +0.16% when stretched, so d ln m/d ln V is 0.08.", "The remaining notes are on the crystal's structure and ground state.", "Its opposed Fe moments are equal, as in an antiferromagnet, and it counts as ferrimagnetic only because no symmetry relates their sites."]}, "run_times": {"this_property": ["r²SCAN+U relaxation in a fixed cell, 6 runs (28 atoms, 132 k-points, spin-polarised): from 30 s (3 steps) to 63 s (4 steps) on 16 vCPUs (AMD EPYC), summing to 4.4 min.", "r²SCAN+U single point with band energies, 3 runs (28 atoms, 132 k-points, spin-polarised): from 29 s (bands at 29 k-points) to 50 s (bands at 34 k-points) on 16 vCPUs (AMD EPYC), summing to 1.8 min.", "Together these used 1.7 vCPU-hours."]}}